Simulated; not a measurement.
{"formula": "Ag2GaAlS4", "space_group": "I-4", "property": "spin–orbit splittings at the band edges", "method": {"name": "r²SCAN with spin–orbit coupling", "program": "dft", "known_error": "In our tests on 11 semiconductors with no atom heavier than tellurium, r²SCAN's split-off energies were typically 5% under the measured ones (in Carrier and Wei, arXiv:cond-mat/0403409), while its gaps are usually too narrow, and its spin splittings have had only one test against measurement (Sakano et al., arXiv:1205.3005)."}, "notes": ["The bands, and so the gap, were made self-consistent with spin–orbit coupling, with no atom moved.", "The remaining notes are on the crystal's structure and ground state.", "r²SCAN puts Cu's and Ag's filled d levels too high, so such a compound's gap is typically 0.6 to 1.1 eV too narrow, and can close."], "structure": {"cell": {"a": 5.746, "c": 10.355}, "sites": [["Ag", "2a", 0, 0, 0], ["Ag", "2c", 0, 0.5, 0.25], ["Ga", "2b", 0, 0, 0.5], ["Al", "2d", 0, 0.5, 0.75], ["S", "8g", 0.2077, 0.2514, 0.6262]], "relaxed_in": "r²SCAN", "starting_structure": "a calculated one from the Open Quantum Materials Database"}, "values": {"r²SCAN_gap_without_the_coupling_eV": 2.05, "r²SCAN_gap_with_the_coupling_eV": 2.03, "valence_top_at": "Γ", "conduction_bottom_at": "Γ", "valence_spin_splitting_meV": 3, "valence_spin_splitting_coefficient_α_eV_Å": 0.07, "conduction_spin_splitting_meV": 0, "conduction_spin_splitting_coefficient_α_eV_Å": "under 0.05"}, "ground_state": {"method": "r²SCAN", "program": "dft", "energy_above_hull_meV_per_atom": 1, "magnetic_order": "none"}, "notes_on_the_results": {"notes": ["Without the coupling, the valence edge at Γ has three levels within 277 meV. With it, the second pair of levels there lies 266 meV lower than the first, and the third 295 meV lower. The closest fit to one threefold level has a split-off energy of 47 meV. That doesn't count as a value, since unrelated levels can fit so small an energy by chance.", "Without the coupling, the conduction edge isn't a threefold level that lies clear of the other bands, so it gets no split-off energy.", "Spins at the valence edge: the band's two branches lie 2.5 meV apart. The edge lies 0.018 Å⁻¹ from Γ, where time reversal makes them meet, and under 1 meV higher than the band there. Near Γ they part by 2αk, with a linear coefficient α of 0.07 eV Å across [0 0 1] and next to nothing along it. The spins turn the opposite way to k as k goes round the point, in Dresselhaus's pattern. Their component along any one axis makes up at most 50% of their squared length, with each direction of k weighted by its splitting squared.", "Spins at the conduction edge: the band's two branches lie within 1 meV of each other. Near Γ they have no splitting that is linear in k, or one with a coefficient under 0.05 eV Å."]}, "run_times": {"this_property": ["r²SCAN+SOC single point with band energies (8 atoms, 4×4×4 k-mesh, with a search for the band edges): 60 s on 16 vCPUs (AMD EPYC)."]}}